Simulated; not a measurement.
{"formula": "Be2Si2As3P", "space_group": "C2", "property": "point defect", "of": {"defect": "Si on Be's site"}, "method": {"name": "HSE06 supercell at one k-point, with the atoms held where r²SCAN left them after a search in PBEsol, and corrected for its size", "program": "VASP 6.6.1, with our DFT code for the band gap and the permittivities, and pydefect 0.10.1 for the correction", "known_error": "This sort of defect wasn't checked systematically, but donors' levels deeper than 0.1 eV were 0.3 eV from measured ones on average, and anion vacancies' 0.5 eV."}, "notes": ["Charges from +2 to 0 were calculated, in a supercell of 48 atoms whose images lie 9.9 Å apart. There, at one mean-value k-point, away from Γ, VASP relaxed twelve defect structures with PBEsol, and then, with r²SCAN, the best at each charge that the defect held. A relaxation stops, often at its first step in the second functional, once it is predicted to gain under 4 meV more in the first or 8 meV in the second, and that gain is counted. One that runs out of steps may have up to 50 meV left. The size correction (after Kumagai and Oba) uses a static permittivity of 10.3 to 10.7 by axis.", "Only the nearest neighbours are listed, so longer bonds may be left out.", "The remaining notes are on the crystal's structure and ground state.", "The gap in r²SCAN is typically 20 to 30% too narrow, by our tests."], "caution": "Some of these results are doubtful; see the notes after them.", "values": {"host_band_gap_eV": 1.6, "stable_charges": [2, 1, 0], "further_charges_may_be_stable": true, "transition_levels": [{"charges": "+2/+1", "above_valence_band_eV": null, "below_conduction_band_eV": null}, {"charges": "+1/0", "above_valence_band_eV": null, "below_conduction_band_eV": null}]}, "structure": {"cell": {"a": 11.766, "b": 5.283, "c": 5.275, "beta": 116.52}, "sites": [["Be", "4c", 0.1219, 0, 0.8638], ["Si", "4c", 0.1232, 0.5138, 0.379], ["As", "2a", 0, 0.2419, 0], ["As", "4c", 0.25, 0.2577, 0.7682], ["P", "2b", 0, 0.7697, 0.5]], "relaxed_in": "r²SCAN", "starting_structure": "a calculated one from the Open Quantum Materials Database"}, "ground_state": {"method": "r²SCAN", "program": "our DFT code", "energy_above_hull_meV_per_atom": 4, "magnetic_order": "none"}, "notes_on_the_results": {"notes": ["VASP then ran HSE06 on three of the defect's structures and on the perfect cell, with the atoms held. Those are the states that were stable in r²SCAN or might become so, and the hybrid hasn't tested any other charge. The valence-band top is the perfect cell's highest level, moved by r²SCAN's step from its k-point to the true top, and the gap of 1.6 eV is HSE06's by our DFT code.", "A carrier is widely spread in the hybrid. In so small a cell its exchange with itself and the size correction then make its level too deep, so that isn't settled.", "As the Fermi level rises through the gap, the defect's charge goes from +2 to +1, then 0. (+2/+1) isn't settled, and came out 1.31 eV above the valence-band top and 0.29 eV below the conduction-band bottom. (+1/0) isn't settled, and came out 1.57 eV above the valence-band top and 0.03 eV below the conduction-band bottom. No negative state was found to be stable in the gap.", "Counting from the valence-band top, the study from r²SCAN's energies, in the same gap, has (+2/+1) shallow, about 0.21 eV from the conduction-band bottom by a hydrogen-like model; (+1/0) at 1.43 eV.", "At a charge of +2, it has 1 P at 2.28 Å and 3 As at 2.35 Å, where Be had 1 P at 2.18 Å and 3 As at 2.25 Å. At a charge of +1, with one unpaired electron, it has 1 P at 2.28 Å and 3 As at 2.37 to 2.40 Å, where Be had 1 P at 2.18 Å and 3 As at 2.25 Å. At a charge of 0, it has 1 P at 2.24 Å, 2 As at 2.35 Å and 1 Si at 2.55 Å, where Be had 1 P at 2.18 Å and 3 As at 2.25 Å (of which 1 As is now 3.25 Å away), and lies 1.0 Å off the site.", "At a charge of +1 a carrier has a wide orbital, which in so small a cell gains up to 0.15 eV too much by exchange with itself, so it may be bound that much less.", "No run was made at a negative charge, since the search stops where PBEsol shows no level of the defect's own for more electrons, so such a state isn't ruled out."]}, "run_times": {"this_property": ["Our DFT code, r²SCAN single point (8 atoms, 60 k-points): 9 s on 4 vCPUs (AMD EPYC).", "Our DFT code, HSE06 single point with band energies, 2 runs (8 atoms, 5×5×5 k-mesh, bands at 1 k-point): 63 to 67 s each on 16 vCPUs (AMD EPYC).", "Our DFT code, r²SCAN single point with band energies (8 atoms, 128 k-points, bands at 4 k-points): 13 s on 4 vCPUs (AMD EPYC).", "Our DFT code, r²SCAN DFPT Γ-point phonons, permittivity and Born charges with their ground state (8 atoms, 147 k-points, 9×9×9 k-mesh for the density and further k-points of its own for the field's response): 96 s on 16 vCPUs (AMD EPYC).", "pydefect, finite-size charge corrections, 10 runs: 2 s each on 4 vCPUs, summing to 20 s.", "Its runs, timed or not, include those on the perfect crystal, and the semilocal search for the defect's structures."]}}